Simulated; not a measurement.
{"formula": "Sr2YMnS5", "space_group": "Cmc2_1", "property": "band gap and magnetic moments under pressure", "method": {"name": "r²SCAN, from cells of slightly less and more volume with the shape and atoms relaxed, at 0 K", "program": "dft", "known_error": "In our tests of r²SCAN on nine mostly stiff crystals without moments, the gap's dE/d ln V was on average 1.0 eV from the measured one and its dE/dP 7 meV per GPa, though a soft crystal's error per GPa can be many times that, and those tests say nothing of a magnet's slopes."}, "notes": ["The remaining notes are on the crystal's structure and ground state.", "r²SCAN can choose the wrong magnetic order, or give one to a crystal that really has none."], "caution": "Some of these results are doubtful; see the notes after them.", "values": {"gap_slope_with_pressure_meV_per_GPa": 3.2, "gap_slope_with_log_volume_eV": -0.15, "least_direct_gap_slope_with_log_volume_eV": 0.09, "log_moment_slope_with_log_volume": 0.05, "hydrostatic_bulk_modulus_GPa": 47.0}, "structure": {"cell": {"a": 4.057, "b": 17.403, "c": 12.193}, "sites": [["Sr", "4a", 0, 0.1199, 0], ["Sr", "4a", 0, 0.1245, 0.3509], ["Y", "4a", 0, 0.1998, 0.6593], ["Mn", "4a", 0, 0.4468, 0.2518], ["S", "4a", 0, 0.0324, 0.6676], ["S", "4a", 0, 0.3038, 0.0125], ["S", "4a", 0, 0.3185, 0.3159], ["S", "4a", 0, 0.3497, 0.6748], ["S", "4a", 0, 0.4993, 0.9159]], "relaxed_in": "r²SCAN", "starting_structure": "a calculated one from the Alexandria database"}, "ground_state": {"method": "r²SCAN", "program": "dft", "energy_above_hull_meV_per_atom": 60, "band_gap_eV": 0.2, "magnetic_order": "antiferromagnetic"}, "notes_on_the_results": {"notes": ["With 1% less and more volume (steps of 0.01 in ln V), and the shape and atoms relaxed, in the same magnetic order, the pressure changes by +0.48 and −0.46 GPa, which is a bulk modulus of 47.0 GPa. Each 1% of volume changes a by 0.18%, b by 0.48% and c by 0.35%.", "The r²SCAN gap changes by +1 meV when squeezed and by −2 meV when stretched, so dE/d ln V is −0.15 eV and dE/dP is 3.2 meV per GPa.", "The least direct gap changes by −1 meV when squeezed and by +1 meV when stretched, so its dE/d ln V is 0.09 eV and its dE/dP is −2.0 meV per GPa.", "The integral of the spin density's size, which is 0.49 μB per atom, changes by −0.05% when squeezed and by +0.04% when stretched, so d ln m/d ln V is 0.05.", "A slope of under 1 eV in the volume is within the method's error, so even its sign is unsure.", "The remaining notes are on the crystal's structure and ground state.", "Against the structure on which the magnetic orders were first compared, the lowest one's relaxation strains the crystal by up to 1.3% and shifts atoms by up to 0.14 Å.", "Calculated moments can open a gap as narrow as this crystal's in one that is really a metal, as r²SCAN's do in TaSe₂, though a real gap may also be wider."]}, "run_times": {"this_property": ["r²SCAN relaxation in a fixed cell, 7 runs (36 atoms, 48 k-points, spin-polarised): from 62 s (1 step) to 2.9 min (6 steps) on 16 vCPUs (AMD EPYC), summing to 15 min.", "r²SCAN single point with band energies, 3 runs (36 atoms, 48 k-points, spin-polarised): from 2.7 min to 5.4 min (both of those: bands at 83 k-points) on 16 vCPUs (AMD EPYC), summing to 12 min.", "Together these used 7.2 vCPU-hours."]}}